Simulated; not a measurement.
{"formula": "MoS1.257Se0.743", "space_group": "R3m", "property": "random alloy", "of": {"alloy": "Mo(S1-xSex)2", "x": 0.371}, "method": {"name": "r²SCAN+rVV10 on a special quasirandom cell of 105 atoms, at 0 K and without the entropy of mixing; the gap is HSE06's without spin–orbit coupling, self-consistent on one k-point, plus what a dense mesh adds in the end members, and with degenerate band edges averaged", "program": "The DFT code, and icet 4.0 for the arrangement", "known_error": "In our tests on 150 semiconductors to which it gave 1 to 4 eV, HSE06 missed the measured gap by 0.3 eV on average, and was up to about 1 eV too narrow in ionic ones; in 15 alloys, mostly of tetrahedral semiconductors, its bowing was 0.2 eV off on average."}, "notes": ["A point with no name holds a band edge of an end member, and in the alloy may lie on a valley's slope.", "The gap with spin–orbit coupling is HSE06's, less the 0.03 eV that the coupling takes from the end members' gaps in r²SCAN+rVV10, in proportion.", "The distances are means over each shared site's 3 nearest atoms.", "Se is spread evenly over 2 kinds of site, though real atoms may prefer one.", "The formation energy is relative to bcc Mo, trigonal Se and orthorhombic S₈.", "Our list of phases has no other structure of this formula, so none was compared.", "Coordinates of k are in the reciprocal axes of the conventional cell."], "values": {"band_gap_eV": 1.47, "band_gap_with_spin_orbit_eV": 1.44, "gap_type": "indirect", "valence_top_at": "zone-boundary point k = (0, 0, 1.5)", "conduction_bottom_at": "near k = (0.18, 0.18, 0)", "least_direct_gap_eV": 2.04, "gaps_to_the_conduction_edge_at_other_points_eV": {"near k = (0.33, 0.33, 0)": 1.47, "near k = (0.33, 0.34, 0.5)": 1.49}, "bowing_at_this_x_eV": -0.02, "end_members_gaps_in_this_structure_eV": {"MoS2": 1.42, "MoSe2": 1.41}, "mixing_energy_meV_per_atom": 2.2, "interaction_parameter_eV_per_shared_site": 0.014, "formation_energy_eV_per_atom": -0.901, "density_g_per_cm3": 5.65, "volume_Å3_per_atom": 19.09, "volume_above_vegards_law_percent": 0.6, "mean_nearest_neighbour_distances_Å": {"Mo–S": 2.41, "Mo–Se": 2.52}}, "structure": {"cell": {"a": 3.222, "c": 19.109}, "sites": [["Mo", "3a", 0, 0, 0], [{"S": 0.629, "Se": 0.371}, "3a", 0, 0, 0.25], [{"S": 0.629, "Se": 0.371}, "3a", 0, 0, 0.4167]], "relaxed_in": "r²SCAN+rVV10", "starting_structure": "one between the relaxed MoS2 and MoSe2, both begun in the structure of MoS2, which is a measured one from the Crystallography Open Database"}, "ground_state": {"method": "r²SCAN+rVV10", "program": "dft", "energy_above_hull_meV_per_atom": 2}, "notes_on_the_results": {"notes": ["The bowing is of the gap from zone-boundary point k = (0, 0, 1.5) to near k = (0.18, 0.18, 0), which is 1.50 eV in MoS2 and 1.41 in MoSe2.", "The structure is the supercell's average, in MoS2's symmetry, and the atoms lie up to 0.15 Å from its sites. A learned potential took the relaxation's first steps, and DFT finished it."]}, "run_times": {"this_property": ["r²SCAN+rVV10 single point, 4 runs (3 atoms): from 3 s (196 k-points, spin-polarised) to 9 s (280 k-points) on 4 vCPUs (AMD EPYC), summing to 26 s.", "r²SCAN+rVV10 relaxation, 5 runs (3 atoms): from 4 s to 11 s (both of those: 196 k-points, 8 steps) on 4 vCPUs (AMD EPYC), summing to 31 s.", "r²SCAN+rVV10 relaxation (105 atoms, 2×2×2 k-mesh, 8 steps): 3.2 min on 16 vCPUs (AMD EPYC).", "r²SCAN+rVV10 single point with band energies, 7 runs (3 atoms): from 3 s (196 k-points, bands at 38 k-points) to 6 s (35 k-points, bands at 4 k-points) on 4 vCPUs (AMD EPYC), summing to 33 s.", "r²SCAN+rVV10 single point with band energies (105 atoms, 1 k-point, bands at 10 k-points): 81 s on 16 vCPUs (AMD EPYC).", "The learned potential PET-MAD, first guess at the structure, which DFT may not use (3 atoms): 15 s on 4 vCPUs (AMD EPYC).", "The learned potential PET-MAD, relaxations of the shaken end members, with the choice of their supercell (105 atoms): 40 s on 4 vCPUs (AMD EPYC).", "HSE06 single point with band energies, 4 runs (3 atoms, bands at 4 k-points): from 10 s (35 k-points) to 15 s (256 k-points) on 16 vCPUs (AMD EPYC), summing to 48 s.", "icet and the learned potential PET-MAD, search for a special quasirandom structure, and its relaxation to start DFT from (105 atoms): 55 s on 4 vCPUs (AMD EPYC).", "r²SCAN+rVV10+SOC single point with band energies, 2 runs (3 atoms, 35 k-points, bands at 4 k-points): 6 s each on 4 vCPUs (AMD EPYC).", "HSE06 single point with unfolded bands (105 atoms, 1 k-point, bands at 4 k-points): 26 min on 32 vCPUs (AMD EPYC).", "Together these used 15 vCPU-hours.", "Its runs, timed or not, include those on its pure end members."]}}